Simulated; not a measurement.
{"material": "amorphous SiO₂/largely crystalline HfO₂ with an oxide layer of 75% Ga and 25% Ba", "family": "dipole layers between amorphous silica and largely crystalline hafnia", "design": {"dopant": "Ga", "codopant": "Ba", "share": 25}, "added_cations_1e14_per_cm2": {"Ba": 1.81, "Ga": 5.44}, "method": "Learned potentials made this structure. NEP89 quenched the two films, and PET-MAD relaxed them, and then, with every mass set to 25 u, melted the middle of the stack at 5000 K, held it at 3200 K for 4.5 ps, cooled it to 1400 K in 9 ps and then to 100 K, and relaxed it. r²SCAN at 500 eV (PAW, Γ point, dipole correction) then relaxed it for up to 12 steps, towards 0.12 eV/Å. Atoms tagged 0 stayed where the potentials put them, and those tagged 2 moved as one body. The undoped stacks' and crystalline oxides' values were calculated beforehand in the DFT code, with the same PAW files. A threshold shift is the vacuum step of a blank, which is the same stack with a layer of HfO₂, less this stack's.", "check_against_measurements": "This method missed its check: for six elements, differences between mean shifts were 0.32 V off, where 0.25 was allowed and predicting no change gives 0.44. That supports a large change's direction, and not its size. The other quantities are unchecked. No measured shift was compared for Ba. No measured shift was compared for Ga.", "limits": "There is no silicon channel, gate metal or fixed charge, and the layer was put at the interface by hand. The potentials have no explicit long-range electrostatics. PET-MAD's energies favour large dipoles more than r²SCAN's do, so it probably exaggerates differences between layers. The slab's free faces can set its gap. The melt's height is fixed by an assumed volume for each oxide, which the added thickness mostly repeats.", "note": "This is one small glass. Its step scatters from glass to glass by 0.6 to 1.2 V, depending on the layer, so only the mean of many is a prediction. A state's shares are as the DFT code divides it among the atoms, and another division would give other shares.", "zero_of_the_shifts": "The blank only adds HfO₂ to HfO₂, which should shift nothing, yet its vacuum step lies 0.26 ± 0.05 V from that of the stack with no layer, for an unknown cause. So the zero of these shifts is unsure by about that much, and those from the blank were mostly more negative than the measured ones.", "threshold_shift_of_all_cells_V": {"mean": -0.39, "standard_error": 0.079, "cells": 128, "mean_from_the_stack_with_no_layer": -0.126}, "r2SCAN": {"vacuum_step_hafnia_less_silica_eV": -1.313, "slab_gap_eV": 3.773, "highest_filled_state_shares": {"Si": 0.02, "O": 0.95, "Hf": 0.01, "Ga": 0.02, "Ba": 0.01}, "lowest_empty_state_shares": {"Si": 0.03, "O": 0.56, "Hf": 0.15, "Ga": 0.23, "Ba": 0.03}, "threshold_shift_V": -0.465, "largest_force_left_eV_per_angstrom": 0.109, "dopants": {"Ba": {"effective_coordination_number": 5.43, "oxygen_bond_angstrom": 2.768, "share_of_its_oxygens_on_Si": 0.23, "share_of_its_oxygens_on_Hf": 0.62}, "Ga": {"effective_coordination_number": 4.35, "oxygen_bond_angstrom": 1.887, "share_of_its_oxygens_on_Si": 0.33, "share_of_its_oxygens_on_Hf": 0.5}}, "Si_O_Si_bridges": 45, "oxygens_on_one_Si": 6, "O_O_bonds": 0}, "structure_from_the_learned_potentials": {"cell_angstrom": [10.5, 10.5, 29.0], "elements": "Si O O Si O O O O O O O O O O Si O O O O Si O Si O Si O O O Si O O Si O Si Si O O O O O Si O O Si Si Si Si Si O O O O O O Si Si O O O Si Si Si Si O O O O O O Si Si O O O O O Hf O O Hf Hf O O O Hf Hf O Hf O Hf O O Hf O O O O O O O O O O Hf Hf O Hf O Hf Hf Hf O O Hf O O O O O O O O Hf O O O O O O Hf O O Hf O Hf Hf O Hf O Hf Hf Hf O O O O Ga Ba Ba Ga O O Ga O O O Ga O O O Ga O O Ga", "tags": "0110000011001011011111110101001001100110111010111110011011000011000001101222211212122212221112222212212111211111211122111211212112221111222121221111111111111111111", "positions_angstrom": [[5.218, 5.362, 8.023], [0.588, 6.284, 11.91], [7.86, 3.809, 9.278], [4.324, 3.213, 6.134], [1.137, 1.319, 5.949], [6.629, 0.207, 6.152], [0.399, 10.289, 8.104], [4.559, 6.758, 7.464], [1.489, 4.592, 9.856], [1.655, 2.106, 10.466], [2.836, 3.386, 5.492], [2.194, 7.564, 6.68], [0.434, 8.026, 10.116], [7.838, 1.337, 8.269], [1.131, 3.101, 9.282], [7.485, 6.46, 9.092], [4.456, 1.588, 6.262], [9.033, 9.633, 9.679], [4.971, 4.585, 12.193], [10.394, 0.334, 13.46], [5.122, 5.219, 9.599], [4.798, 9.492, 9.366], [4.545, 9.984, 10.897], [4.261, 1.735, 13.698], [0.028, 6.51, 5.531], [9.574, 10.218, 12.209], [10.154, 7.907, 7.685], [9.978, 6.911, 10.874], [5.563, 3.87, 5.258], [4.366, 4.037, 7.556], [1.803, 2.413, 12.048], [4.326, 9.26, 6.311], [7.028, 4.199, 5.959], [8.555, 5.243, 8.898], [8.471, 7.541, 11.196], [3.38, 8.829, 8.676], [7.637, 2.713, 6.168], [6.145, 8.54, 9.449], [5.457, 0.741, 13.175], [1.472, 2.885, 6.228], [3.174, 6.133, 11.14], [7.051, 9.829, 11.662], [7.026, 7.433, 10.313], [0.607, 7.782, 6.361], [1.782, 5.299, 11.315], [0.201, 0.11, 6.482], [8.482, 10.383, 11.037], [3.258, 1.882, 12.466], [9.293, 0.811, 14.611], [4.969, 3.025, 14.311], [3.443, 1.01, 14.953], [1.792, 2.91, 7.82], [9.182, 0.542, 6.171], [4.768, 5.701, 11.093], [8.524, 2.325, 9.353], [9.522, 5.233, 7.581], [8.324, 1.488, 10.732], [0.672, 1.709, 12.966], [10.381, 8.952, 8.917], [7.81, 1.194, 6.667], [5.103, 0.162, 6.704], [3.623, 8.076, 7.25], [9.618, 5.571, 10.061], [10.081, 2.671, 9.076], [5.194, 0.178, 8.311], [0.514, 9.245, 5.647], [6.644, 5.122, 7.254], [0.252, 3.848, 5.755], [9.777, 5.136, 5.994], [5.502, 9.885, 12.227], [1.801, 4.024, 12.357], [8.309, 4.967, 5.272], [0.278, 1.857, 19.307], [5.542, 8.515, 21.918], [5.544, 5.796, 21.733], [2.046, 7.051, 23.315], [2.045, 5.797, 21.733], [7.306, 7.925, 16.371], [9.086, 5.912, 19.643], [5.54, 1.795, 23.307], [9.113, 9.767, 18.096], [3.791, 0.502, 23.671], [3.838, 9.888, 19.961], [7.292, 9.633, 22.204], [0.293, 4.388, 22.221], [2.04, 3.27, 21.925], [3.749, 8.591, 18.303], [7.289, 2.942, 23.741], [9.039, 1.795, 23.309], [9.042, 3.274, 21.928], [0.43, 3.123, 16.483], [3.873, 3.394, 18.295], [7.376, 1.935, 19.713], [7.292, 8.197, 23.737], [2.036, 0.547, 21.72], [9.046, 5.801, 21.739], [9.039, 0.548, 21.72], [2.044, 8.517, 21.917], [0.338, 7.179, 20.052], [0.29, 2.942, 23.742], [5.541, 0.544, 21.719], [1.1, 0.693, 16.059], [3.792, 4.385, 22.214], [2.137, 0.755, 19.554], [0.32, 4.669, 20.159], [5.488, 6.038, 19.644], [3.794, 8.199, 23.736], [2.025, 5.986, 19.663], [7.327, 3.456, 18.166], [6.423, 6.141, 16.438], [7.232, 4.648, 19.986], [5.6, 2.179, 17.883], [5.543, 7.049, 23.316], [5.358, 7.264, 17.894], [3.844, 4.676, 20.028], [7.314, 9.899, 20.013], [7.289, 0.501, 23.676], [3.796, 5.754, 23.688], [3.745, 7.229, 19.81], [9.253, 7.239, 18.09], [3.904, 1.951, 19.892], [3.793, 9.634, 22.2], [7.267, 7.134, 19.693], [3.276, 3.728, 16.235], [7.293, 5.754, 23.694], [3.342, 8.634, 15.715], [9.043, 8.52, 21.926], [0.283, 9.941, 20.091], [9.002, 0.742, 19.52], [5.543, 3.269, 21.922], [0.3, 5.754, 23.697], [2.039, 1.795, 23.308], [9.202, 4.351, 18.338], [5.593, 0.808, 19.547], [7.41, 8.549, 18.282], [1.956, 4.498, 18.29], [0.294, 9.635, 22.202], [0.288, 0.5, 23.677], [9.045, 7.052, 23.322], [0.305, 8.528, 18.595], [7.292, 4.388, 22.219], [1.921, 7.26, 17.966], [3.79, 2.943, 23.737], [0.297, 8.198, 23.735], [3.093, 6.077, 14.05], [2.23, 10.012, 15.158], [6.568, 0.593, 15.764], [1.366, 5.595, 15.834], [9.919, 1.573, 16.18], [7.479, 4.512, 16.409], [5.453, 6.198, 14.762], [0.354, 3.514, 18.476], [0.997, 9.699, 13.855], [5.01, 8.748, 13.252], [2.608, 1.83, 17.908], [2.196, 2.24, 16.164], [5.6, 9.851, 18.012], [8.526, 1.752, 17.399], [5.525, 4.781, 18.005], [4.464, 4.761, 13.931], [2.016, 9.736, 18.183], [5.892, 6.878, 11.337], [4.142, 7.58, 14.346]]}, "structure_after_r2SCAN": {"cell_angstrom": [10.5, 10.5, 29.0], "elements": "Si O O Si O O O O O O O O O O Si O O O O Si O Si O Si O O O Si O O Si O Si Si O O O O O Si O O Si Si Si Si Si O O O O O O Si Si O O O Si Si Si Si O O O O O O Si Si O O O O O Hf O O Hf Hf O O O Hf Hf O Hf O Hf O O Hf O O O O O O O O O O Hf Hf O Hf O Hf Hf Hf O O Hf O O O O O O O O Hf O O O O O O Hf O O Hf O Hf Hf O Hf O Hf Hf Hf O O O O Ga Ba Ba Ga O O Ga O O O Ga O O O Ga O O Ga", "tags": "0110000011001011011111110101001001100110111010111110011011000011000001101222211212122212221112222212212111211111211122111211212112221111222121221111111111111111111", "positions_angstrom": [[5.218, 5.362, 8.023], [0.638, 6.284, 11.895], [7.879, 3.797, 9.28], [4.324, 3.213, 6.134], [1.137, 1.319, 5.949], [6.629, 0.207, 6.152], [0.399, 10.289, 8.104], [4.559, 6.758, 7.464], [1.514, 4.639, 9.817], [1.827, 2.158, 10.387], [2.836, 3.386, 5.492], [2.194, 7.564, 6.68], [0.464, 8.006, 10.088], [7.838, 1.337, 8.269], [1.165, 3.135, 9.274], [7.539, 6.469, 9.078], [4.456, 1.588, 6.262], [9.091, 9.641, 9.692], [4.893, 4.731, 12.311], [10.764, 0.371, 13.378], [5.148, 5.224, 9.614], [4.826, 9.474, 9.341], [4.658, 10.01, 10.862], [4.708, 1.928, 13.406], [0.028, 6.51, 5.531], [9.797, 10.287, 12.203], [10.154, 7.907, 7.685], [10.02, 6.887, 10.852], [5.563, 3.87, 5.258], [4.366, 4.037, 7.556], [2.135, 2.494, 11.931], [4.326, 9.26, 6.311], [7.028, 4.199, 5.959], [8.578, 5.231, 8.907], [8.531, 7.522, 11.182], [3.38, 8.829, 8.676], [7.637, 2.713, 6.168], [6.173, 8.522, 9.41], [5.784, 0.807, 12.949], [1.472, 2.885, 6.228], [3.204, 6.226, 11.06], [7.24, 9.762, 11.589], [7.081, 7.443, 10.294], [0.607, 7.782, 6.361], [1.854, 5.349, 11.263], [0.201, 0.11, 6.482], [8.646, 10.408, 11.058], [3.68, 2.144, 12.199], [9.77, 1.005, 14.536], [5.6, 3.074, 14.056], [3.79, 1.288, 14.641], [1.792, 2.91, 7.82], [9.182, 0.542, 6.171], [4.789, 5.752, 11.113], [8.555, 2.319, 9.351], [9.522, 5.233, 7.581], [8.41, 1.498, 10.749], [1.135, 1.663, 12.875], [10.381, 8.952, 8.917], [7.81, 1.194, 6.667], [5.103, 0.162, 6.704], [3.623, 8.076, 7.25], [9.648, 5.533, 10.072], [10.12, 2.671, 9.111], [5.194, 0.178, 8.311], [0.514, 9.245, 5.647], [6.644, 5.122, 7.254], [0.252, 3.848, 5.755], [9.777, 5.136, 5.994], [5.699, 9.904, 12.121], [1.944, 4.078, 12.297], [8.309, 4.967, 5.272], [1.093, 2.231, 18.983], [6.383, 8.929, 21.564], [6.384, 6.21, 21.38], [2.886, 7.464, 22.962], [2.885, 6.211, 21.38], [8.164, 8.045, 15.98], [9.923, 6.332, 19.273], [6.381, 2.209, 22.953], [9.91, 10.099, 17.746], [4.631, 0.916, 23.318], [4.706, 10.302, 19.583], [8.132, 10.047, 21.85], [1.133, 4.802, 21.868], [2.88, 3.684, 21.571], [4.547, 8.959, 17.904], [8.129, 3.356, 23.387], [9.88, 2.209, 22.956], [9.882, 3.687, 21.575], [1.126, 3.409, 16.166], [4.666, 3.756, 18.014], [8.164, 2.337, 19.458], [8.132, 8.611, 23.384], [2.876, 0.96, 21.367], [9.887, 6.215, 21.386], [9.879, 0.962, 21.367], [2.885, 8.931, 21.564], [1.149, 7.577, 19.744], [1.13, 3.356, 23.389], [6.381, 0.958, 21.366], [1.681, 0.93, 15.989], [4.632, 4.799, 21.86], [2.944, 1.138, 19.215], [1.14, 5.058, 19.794], [6.303, 6.469, 19.296], [4.634, 8.612, 23.382], [2.85, 6.367, 19.299], [8.133, 3.826, 17.921], [7.126, 6.366, 16.083], [8.076, 5.075, 19.654], [6.394, 2.574, 17.586], [6.383, 7.463, 22.963], [6.146, 7.633, 17.506], [4.664, 5.08, 19.683], [8.12, 10.289, 19.653], [8.129, 0.914, 23.323], [4.636, 6.167, 23.335], [4.566, 7.626, 19.456], [10.218, 7.538, 17.647], [4.702, 2.374, 19.564], [4.634, 10.047, 21.846], [8.117, 7.534, 19.209], [3.926, 4.07, 15.744], [8.134, 6.168, 23.34], [3.946, 9.002, 15.64], [9.884, 8.934, 21.572], [1.082, 10.342, 19.75], [9.78, 1.094, 19.188], [6.383, 3.683, 21.568], [1.141, 6.168, 23.343], [2.879, 2.209, 22.954], [10.019, 4.756, 17.958], [6.418, 1.163, 19.2], [8.189, 8.925, 17.77], [2.774, 4.825, 17.946], [1.134, 10.049, 21.848], [1.128, 0.914, 23.323], [9.886, 7.466, 22.968], [1.133, 8.902, 18.27], [8.132, 4.801, 21.865], [2.71, 7.611, 17.651], [4.63, 3.357, 23.384], [1.138, 8.612, 23.382], [3.307, 6.336, 14.13], [2.701, 10.24, 15.019], [7.195, 1.372, 15.342], [1.324, 6.015, 15.588], [10.586, 1.827, 15.99], [8.17, 4.699, 16.041], [5.785, 6.331, 14.688], [1.154, 3.879, 18.182], [1.338, 9.742, 13.871], [5.227, 8.809, 13.154], [3.452, 2.191, 17.537], [2.83, 2.546, 15.853], [6.472, 10.235, 17.596], [9.275, 2.109, 17.233], [6.323, 5.148, 17.712], [4.641, 4.842, 14.145], [2.832, 10.102, 17.907], [5.96, 6.884, 11.324], [4.466, 7.705, 14.343]]}, "run_times": ["melt and quench of 2 cells with the learned potential PET-MAD, 64 runs (163 atoms): 2,168 to 7,586 s each on 4 vCPUs (AMD EPYC, Intel Xeon).", "r²SCAN relaxation, 128 runs (163 atoms): 116 to 710 s each on 16 vCPUs (AMD EPYC, Intel Xeon).", "HSE06 single point, 4 runs (163 atoms): 454 to 679 s each on 16 vCPUs (AMD EPYC)."]}